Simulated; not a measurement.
{"formula": "YMn4Si2", "space_group": "Cmmm", "property": "magnetic moments under pressure", "method": {"name": "r²SCAN, from cells of slightly less and more volume with the shape and atoms relaxed, at 0 K", "program": "dft", "known_error": "In our tests of r²SCAN on three strongly magnetic metals, the net moment's fall with pressure was within 12% of the measured one in two of them, but three times too small in YFe₂, and in 29 crystals whose d ln m/d ln V was 1 or more, another meta-GGA found no magnetic order in half, and typically differed by a factor of two in the rest."}, "notes": ["r²SCAN can give V, Cr or Mn moments that are too large, or that the real metal lacks, and may then make it far too soft. In one test, on ten metals in which a third or more of the atoms were of those elements and had at least 1 μB, three bulk moduli were 24 to 43% below the measured ones, and the rest within 18%.", "The remaining notes are on the crystal's structure and ground state.", "r²SCAN can give a metal moments that are too large, or that the real one lacks, and can choose the wrong order.", "r²SCAN's large moments on Mn made several metals' volumes over 5% too large in our tests."], "structure": {"cell": {"a": 3.895, "b": 14.029, "c": 3.99}, "sites": [["Y", "2a", 0, 0, 0], ["Mn", "4i", 0, 0.3134, 0], ["Mn", "4j", 0, 0.1883, 0.5], ["Si", "4j", 0, 0.4143, 0.5]], "relaxed_in": "r²SCAN", "starting_structure": "a calculated one, made by putting other elements into a structure from the Materials Project or the Crystallography Open Database and relaxing it with the learned potential PET-OMat"}, "values": {"log_moment_slope_with_log_volume": 1.09, "hydrostatic_bulk_modulus_GPa": 96.0}, "ground_state": {"method": "r²SCAN", "program": "dft", "energy_above_hull_meV_per_atom": 52, "magnetic_order": "antiferromagnetic"}, "notes_on_the_results": {"notes": ["With 2% less and more volume (steps of 0.02 in ln V), and the shape and atoms relaxed, in the same magnetic order, the pressure changes by +2.02 and −1.82 GPa, which is a bulk modulus of 96.0 GPa. Each 1% of volume changes a by 0.32%, b by 0.29% and c by 0.38%.", "The integral of the spin density's size, which is 2.01 μB per atom, changes by −2.16% when squeezed and by +2.20% when stretched, so d ln m/d ln V is 1.09.", "The remaining notes are on the crystal's structure and ground state.", "The crystal lies 52 meV per atom above another structure of this formula, one built by analogy with a form of YRe₄Si₂, in space group P4_2/mnm."]}, "run_times": {"this_property": ["r²SCAN relaxation in a fixed cell, 6 runs (14 atoms, 420 k-points, spin-polarised): from 30 s (2 steps) to 52 s (4 steps) on 16 vCPUs (AMD EPYC), summing to 4.0 min."]}}